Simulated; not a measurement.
{"material": "amorphous Ta₅₅Al₃₄Ba₁₁ oxide", "family": "optical oxide films and glasses", "design": {"base": "Ta", "second": "Ba", "second_percent": 11, "third": "Al", "third_percent": 34, "fourth": null, "fourth_percent": 0}, "nominal_atomic_percent": {"Al": 11.35, "Ba": 3.67, "O": 66.61, "Ta": 18.36}, "method": "One cell of this glass, which learned potentials quenched from the melt and DFT then relaxed. One cell's values scatter about the glass's. Springs kept the hot anions from pairing. So fast a quench leaves more disorder than a real glass has, and the composition may really crystallise or unmix. VASP then calculated the cells in r²SCAN+rVV10 at one k-point, without spin. A cell counts as relaxed if no force is over 0.15 eV/Å. A learned potential proposes how the ions follow a strain or a field, and directions in which it slides are pinned. That can leave one cell's modulus a fifth too high. The moduli are Voigt's averages, an upper bound. Neighbours are counted within 1.32 times the cation's usual distance to its three nearest anions, and their means are over the cations. The mean bond length averages each kind of bond's median. The formation energy is from the elements' crystals and molecules, whose runs had their own cutoff and k-meshes, with no correction. The electrons' responses are plain r²SCAN's. The spectrum is of independent electrons on a finer mesh, with the empty bands raised by HSE06's shift. Tauc's line is fitted where α is 30,000 to 200,000 per cm, and no gap is given where it ends well below the cells' lowest transitions. The index is at 633 nm, from ε∞ in a finite field, with that spectrum's dispersion.", "check_against_measurements": {"summary": "Against measurements on dense films and bulk glasses of oxides and oxynitrides, this method's mean error, and its root-mean-square error in a change, were: density 1% low and 5% (45 cases); Young's modulus 18% low and 21% (29 cases); index 1% high and 3% (34 cases); dielectric constant κ 3% low and 37% (76 cases); Tauc gap 13% low and 23% (31 cases, and 1 with no value). Over amorphous materials of all sorts, they were 1% high and 2% for 50 bond lengths, and 1% high and 13% for 53 coordination numbers. No formation energy or thermal conductivity was compared.", "properties": {"density": {"bar": "met", "least_change_taken_as_resolved": "12%"}, "Young's modulus": {"bar": "missed, with an error in a change of 21% (23% among films), against a bar of 11% and 64% for predicting no change", "least_change_taken_as_resolved": "26%"}, "refractive index": {"bar": "missed, with an error in a change of 4.1% among films, against a bar of 3.5% and 19% for predicting no change", "least_change_taken_as_resolved": "7%"}, "dielectric constant κ": {"bar": "missed, with an error in a change of 37% (45% among films), against a bar of 15% and 90% for predicting no change", "least_change_taken_as_resolved": "57%"}, "Tauc gap": {"bar": "missed, with an error in a change of 23%, against a bar of 9% and 39% for predicting no change", "least_change_taken_as_resolved": "26%"}, "mean bond length": {"bar": "missed, with an error in a change of 2.7% among films, against a bar of 2% and 22% for predicting no change", "least_change_taken_as_resolved": "4%"}, "mean coordination number": {"bar": "missed, with an error in a change of 13% (15% among films), against a bar of 10% and 69% for predicting no change", "least_change_taken_as_resolved": "17%"}}}, "atoms_in_the_cell": {"Al": 11, "Ba": 4, "O": 68, "Ta": 19}, "density_g_per_cm3": 6.206, "youngs_modulus_gpa": 100.353, "mean_coordination": 5.588, "mean_bond_length_angstrom": 2.076, "formation_energy_ev_per_atom": -3.136, "static_dielectric_constant": 13.402, "refractive_index": 1.92, "tauc_gap_ev": 4.999, "bulk_modulus_gpa": 77.556, "shear_modulus_gpa": 39.068, "electronic_dielectric_constant": 3.565, "hse06_gap_between_levels_at_gamma_ev": 4.84, "failures": [], "structure_from_the_learned_potential": {"cubic_cell_side_angstrom": 11.337, "positions_angstrom": {"Al": [[3.741, 8.467, 3.604], [10.736, 9.047, 9.63], [8.742, 3.429, 7.571], [1.999, 7.356, 9.181], [11.21, 10.605, 3.995], [3.628, 3.212, 1.822], [5.383, 3.169, 11.3], [5.952, 0.529, 0.94], [2.259, 3.058, 4.143], [7.669, 2.276, 9.878], [9.374, 1.541, 5.189]], "Ba": [[9.06, 9.301, 6.339], [6.512, 5.917, 8.718], [4.692, 5.402, 5.176], [2.76, 0.18, 9.797]], "O": [[0.156, 10.247, 10.78], [8.563, 3.64, 5.79], [8.173, 0.758, 9.08], [9.967, 3.056, 8.86], [4.682, 0.535, 6.114], [6.338, 1.063, 2.549], [7.018, 4.725, 3.997], [10.085, 6.586, 5.837], [8.927, 5.255, 7.572], [1.566, 0.337, 1.008], [10.681, 10.931, 2.373], [7.261, 3.317, 8.535], [5.628, 9.353, 7.58], [7.095, 10.189, 4.042], [10.84, 8.896, 4.339], [3.406, 4.233, 3.308], [10.805, 2.359, 1.179], [9.089, 10.981, 0.244], [1.231, 6.569, 1.079], [6.46, 10.335, 0.372], [7.572, 9.467, 9.355], [10.177, 11.314, 5.18], [8.351, 7.478, 4.183], [3.694, 2.589, 0.049], [3.009, 8.761, 8.918], [4.225, 0.226, 0.943], [7.779, 1.57, 4.436], [2.904, 4.679, 0.97], [10.486, 4.887, 0.899], [0.841, 6.472, 3.782], [0.77, 1.496, 7.832], [3.535, 9.102, 5.264], [2.844, 1.92, 2.818], [2.907, 3.384, 8.46], [7.67, 8.369, 1.438], [4.171, 6.992, 7.168], [6.421, 1.805, 11.08], [4.31, 11.206, 3.837], [10.485, 2.457, 4.149], [8.638, 3.262, 10.97], [0.637, 7.808, 10.217], [3.056, 9.398, 2.319], [9.71, 5.218, 3.675], [2.358, 4.103, 5.638], [5.263, 0.37, 9.011], [5.002, 4.448, 10.225], [10.551, 5.556, 9.845], [0.251, 4.323, 7.327], [6.949, 6.246, 6.211], [10.244, 7.358, 1.938], [1.139, 6.786, 7.759], [10.085, 7.877, 8.327], [2.117, 1.739, 5.527], [1.644, 10.952, 4.006], [2.823, 6.009, 9.873], [8.503, 3.145, 2.373], [10.416, 10.479, 8.473], [2.587, 10.516, 7.093], [10.815, 1.419, 10.323], [5.459, 7.977, 3.489], [5.497, 2.445, 4.55], [5.481, 3.467, 1.734], [0.979, 3.988, 3.093], [9.597, 8.226, 10.88], [9.389, 1.715, 6.962], [7.08, 0.003, 6.468], [3.28, 6.807, 3.314], [1.138, 3.634, 10.436]], "Ta": [[2.933, 4.238, 10.314], [10.353, 3.576, 2.702], [10.7, 6.171, 7.832], [10.378, 1.027, 8.454], [6.058, 0.585, 4.716], [2.093, 5.623, 2.535], [2.98, 11.313, 5.474], [10.902, 6.733, 0.209], [8.389, 5.448, 5.403], [1.643, 3.162, 7.108], [8.055, 9.531, 11.214], [6.81, 3.008, 3.173], [3.913, 8.779, 7.218], [7.157, 8.547, 3.217], [10.487, 3.489, 10.733], [10.996, 0.243, 0.665], [2.953, 11.272, 2.248], [6.697, 10.951, 8.297], [10.486, 7.13, 3.8]]}}, "structure_relaxed_by_dft": {"cubic_cell_side_angstrom": 11.285, "positions_angstrom": {"Al": [[3.739, 8.399, 3.605], [10.668, 9.011, 9.575], [8.681, 3.416, 7.51], [2.001, 7.34, 9.151], [11.158, 10.566, 3.993], [3.632, 3.185, 1.803], [5.387, 3.146, 11.231], [5.909, 0.507, 0.94], [2.241, 3.018, 4.106], [7.643, 2.261, 9.824], [9.339, 1.542, 5.147]], "Ba": [[8.993, 9.23, 6.313], [6.533, 5.958, 8.738], [4.663, 5.281, 5.261], [2.694, 0.171, 9.773]], "O": [[0.117, 10.213, 10.73], [8.492, 3.637, 5.735], [8.143, 0.743, 9.023], [9.898, 3.037, 8.802], [4.656, 0.534, 6.099], [6.256, 1.083, 2.543], [6.973, 4.749, 3.967], [10.062, 6.56, 5.823], [8.875, 5.238, 7.525], [1.536, 0.327, 1.004], [10.593, 10.9, 2.39], [7.206, 3.291, 8.479], [5.623, 9.307, 7.515], [7.086, 10.17, 3.964], [10.835, 8.865, 4.354], [3.418, 4.185, 3.298], [10.751, 2.339, 1.163], [9.004, 10.966, 0.27], [1.251, 6.537, 1.076], [6.404, 10.225, 0.47], [7.499, 9.432, 9.323], [10.134, 11.265, 5.19], [8.334, 7.45, 4.164], [3.698, 2.567, 0.033], [3.015, 8.746, 8.925], [4.187, 0.194, 0.916], [7.761, 1.571, 4.369], [2.925, 4.657, 0.955], [10.442, 4.864, 0.911], [0.859, 6.43, 3.767], [0.767, 1.485, 7.779], [3.511, 9.052, 5.248], [2.847, 1.887, 2.789], [2.925, 3.39, 8.388], [7.649, 8.234, 1.389], [4.143, 6.946, 7.184], [6.408, 1.763, 11.03], [4.291, 11.131, 3.822], [10.469, 2.456, 4.138], [8.581, 3.276, 10.921], [0.629, 7.784, 10.168], [3.028, 9.308, 2.316], [9.679, 5.198, 3.669], [2.287, 4.098, 5.576], [5.217, 0.381, 8.977], [5.003, 4.432, 10.162], [10.516, 5.517, 9.806], [0.236, 4.314, 7.309], [6.912, 6.293, 6.196], [10.227, 7.359, 1.938], [1.144, 6.804, 7.715], [9.997, 7.834, 8.3], [2.116, 1.73, 5.496], [1.629, 10.913, 3.972], [2.814, 5.996, 9.84], [8.466, 3.146, 2.347], [10.368, 10.41, 8.401], [2.546, 10.442, 7.068], [10.765, 1.419, 10.253], [5.451, 7.952, 3.47], [5.49, 2.459, 4.573], [5.48, 3.471, 1.707], [0.994, 3.96, 3.039], [9.546, 8.197, 10.832], [9.329, 1.736, 6.907], [7.06, 0.015, 6.406], [3.307, 6.732, 3.376], [1.14, 3.606, 10.383]], "Ta": [[2.947, 4.219, 10.251], [10.303, 3.581, 2.685], [10.659, 6.144, 7.791], [10.313, 1.014, 8.388], [6.038, 0.579, 4.679], [2.121, 5.583, 2.532], [2.968, 11.24, 5.453], [10.867, 6.707, 0.218], [8.334, 5.459, 5.379], [1.63, 3.145, 7.063], [8.006, 9.478, 11.175], [6.78, 3.012, 3.167], [3.887, 8.736, 7.204], [7.142, 8.507, 3.165], [10.444, 3.475, 10.666], [10.905, 0.262, 0.676], [2.919, 11.186, 2.238], [6.64, 10.909, 8.242], [10.46, 7.112, 3.796]]}}, "run_times": ["melt and quench on the learned potential PET-MAD-S 1.6 (with VASP's single points, to correct its pressure), 6 runs (99 to 102 atoms): 6,246 to 14,477 s each on 4 vCPUs (AMD EPYC).", "r²SCAN+rVV10 relaxation in VASP, 6 runs (99 to 102 atoms): 476 to 2,094 s each on 16 vCPUs (AMD EPYC, Intel Xeon).", "r²SCAN response to a field in VASP, 4 runs (99 to 102 atoms): 2,259 to 3,225 s each on 16 vCPUs (AMD EPYC).", "r²SCAN+rVV10 force constants in VASP, 4 runs (99 to 102 atoms): 674 to 1,006 s each on 16 vCPUs (AMD EPYC, Intel Xeon).", "r²SCAN+rVV10 elastic constants in VASP, 6 runs (99 to 102 atoms): 828 to 1,656 s each on 16 vCPUs (AMD EPYC, Intel Xeon).", "HSE06 levels in VASP, 4 runs (99 to 102 atoms): 289 to 474 s each on 16 vCPUs (AMD EPYC, Intel Xeon).", "r²SCAN optical spectrum in VASP, 4 runs (99 to 102 atoms): 721 to 909 s each on 16 vCPUs (AMD EPYC, Intel Xeon)."]}